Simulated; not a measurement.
{"property": "capture of carriers at a defect's level", "host": "anatase TiO₂", "formula": "TiO2", "space_group": "I4_1/amd", "defect": "Cu on a site of Ti", "symbol": "Cu_Ti", "level": "(+2/+1)", "series": ["Capture at the levels of Cu_Ti in anatase TiO₂", "Capture at the (+2/+1) level of Cu_Ti in anatase TiO₂, alone and with a neighbouring defect", "Capture at the (+2/+1) level of defects on a site of Ti in anatase TiO₂", "Capture at the (+2/+1) level of Cu on a cation's site, in several hosts"], "method": "Every value is calculated by DFT, and not measured, in our plane-wave PAW DFT code. Each is under its method's name: the screened hybrid HSE06; DD-r²SCAN, which is r²SCAN with a share of 1/ε∞ = 0.166 of unscreened exact exchange; the middle-range hybrid HISS; or plain r²SCAN, whose gap is too narrow. The cell has 162 sites, on r²SCAN's lattice, with one mean-value k-point and smooth cutoffs centred on 510 eV (HSE06 and HISS) and 540 eV (DD-r²SCAN and r²SCAN). Each charge's start came from a search of many sites, shapes and spins in r²SCAN and HSE06. HSE06 relaxed those starts. To find two states that a downhill path joins, one charge's structure is then given the other charge and relaxed. Each method relaxed both states at those spins, and followed each along the line through the minima, with closed shells kept unpolarised. Lower electronic states were searched for at both minima's structures, and not at the other points. The points take a looser SCF tolerance than the default, which moved a test's energy by under 0.2 meV. Where the carrier leaves its orbital on the defect, the difference of the two curves is extended as a straight line. Levels have Kumagai and Oba's correction (Phys. Rev. B 89, 195205), and count from that method's own band edges. The ions beyond the cell are added, as a second vibration that a point charge displaces, to the relaxation energies, Huang–Rhys factors, light, barriers and cross-sections. Cross-sections follow Alkauskas, Yan and Van de Walle (Phys. Rev. B 90, 075202), on each method's anharmonic curves. All take HSE06's electron–phonon coupling with the bands within 26 meV of the edge, uncorrected for the cell's charge, and a point charge's Sommerfeld factor at HSE06's harmonic mean mass. That analysis is by our own code. There is no spin–orbit coupling, dispersion term, vibrational entropy or narrowing of the gap by vibrations.", "lab_check": {"result": "This kind missed most of the marks that were set before it was compared with measurements. Only its levels passed. The figures are HSE06's, mostly for Si, Ge and GaN, and no gate oxide or silicon nitride was checked.", "levels": "Passed in HSE06 and DD-r²SCAN, and missed in the other two. 55 of 57 were found, and missed by 0.13 eV on average (10% of the gap), and by up to 0.67. DD-r²SCAN's missed by 0.13, HISS's by 0.18 and r²SCAN's by 0.28. Differences within a host missed by 0.14 eV, which is 90% of their mean size, though those over 0.2 eV had the right sign in 93% of pairs. The only three in oxides (Ga₂O₃ and ZnO) were all about 0.4 eV too shallow (34 to 71% of their depth). HSE06's gaps of GaN and AlN are 8% too narrow, and the other hybrids' 5 to 16% too wide. Oxides' gaps may be further off.", "relaxation_energies": "Missed. 20 were too large by 0.17 eV on average (53% of the measured mean), as an offset and not a factor, and the other hybrids' were larger still. In GaN about 0.07 eV of that comes from how the measured ones are defined. Changes within a host were good to 28%, and those over 0.1 eV had the right sign in 96% of pairs. Ten phonon energies were 37% too low, largely as they leave out the ions beyond the cell.", "light": "Missed. All 16 energies were too low, by 0.45 eV on average (17%; DD-r²SCAN's missed by 12% and HISS's by 11%) and by up to 1.3 in ZnO, though changes over 0.2 eV within a host all had the right sign. Ten widths in GaN were within 11% on average, but their order was unreliable.", "cross_sections": "Missed badly. 30 of 44 got a value. The 16 that release under three times their relaxation energy were off by a median factor of 10, and by up to 10⁵. The other 14 were off by a median factor of about 6,000, and by up to 10¹⁰ or more, nearly all too low, as were all 7 at attractive centres.", "barriers": "Missed. The cross-sections' own had a value for only 11, which missed by 0.02 eV on average, or as much as their size. Of the 16 classical barriers on the curves, 8 were under 0.1 eV, and the rest were 0.12 to 2.3 eV. So a high barrier or a small cross-section here doesn't show that the real capture is slow."}, "known_error": "A random sample, of 69 levels of 25 defects, was repeated in HSE06 in a cell about twice as large, at one k-point. In gaps over 2 eV the levels moved by 0.3% of the gap on average, the relaxation energies by 1.5% of their mean and the barriers by 5% of theirs. In narrower gaps those were 1.3%, 7% and 27%, the last mostly in a few cases. Cross-sections typically moved under twofold, but at worst by over 10⁵ (in Ge). By the later, fuller set of those repeats, about one in nine distances between the minima, and one in seven Huang–Rhys factors, moved by 10% or more. Searching 26 crossings in all coordinates changed their barriers by about 20% of their mean, and lowered 5 by over 0.1 eV. In a small cell, VASP's HSE06 repeated 172 sums of the two relaxation energies to 0.3% of their mean in the wider gaps, and to 0.5% in the narrower. In one more it ended in another electronic state, and was 55% higher. A barrier that rests on an extended curve is rough. Searching 47 defects again, with three times the random moves, found a state that was over 0.1 eV lower at 5 of their 154 stable charges (3%), all in oxides.", "definitions": "Q is the mass-weighted distance along the straight line from the higher charge's minimum (x = 0) to the lower's (x = 1). A charge's relaxation energy is its energy at the other's structure above its own minimum. Its phonon energy is from the cell's curvature along Q about that minimum, and its Huang–Rhys factor counts the phonons in its relaxation. A barrier on the curves is the least classical energy at which the two states meet, with the carrier at its band's edge. Tunnelling or a crossing off the line can make a real activation energy far lower, and a repulsive centre's field adds to it. Marcus's is (released − λ)²/4λ, for the mean relaxation energy λ, where the two are within twofold. A capture is inverted if it releases more than the final charge's relaxation energy. Light's energies are vertical ones, between the level and that band's edge. They're given where they lie in the gap and both charges keep the carrier on the defect, and don't show that it glows. A width is at half height, for a Gaussian. It takes one vibration along the line for all those in the cell, and so is narrower than they would give wherever soft and stiff ones both take part. A cross-section is for direct capture by many phonons alone, into one final structure, and is the coefficient over √(3kT/m), with the density-of-states mass. It leaves out capture through excited or hydrogen-like states, other vibrations, Auger capture and light, so a real one can be far larger. The carrier is taken to be in its band, though many oxides trap holes by themselves. A host's atom between the sites, with an empty site beside it, has sometimes just swung aside by about 1 Å, with its bonds whole. A small v is a vacancy.", "notes_with_values_in_HSE06_unless_they_name_another_method": ["In this host HSE06 traps a hole with no defect, about 0.51 eV from its band's edge. So a defect binds one only by as much as its level is deeper than that.", "Some of these results are doubtful; see the notes after them."], "band_gap_eV": {"HSE06": 3.68, "DD-r²SCAN": 3.97, "HISS": 4.47, "r²SCAN": 2.52}, "level_above_valence_band_eV": {"HSE06": 0.71, "DD-r²SCAN": 0.89, "HISS": 1.22, "r²SCAN": 0.06}, "distance_between_the_minima_u½Å": {"HSE06": 2.48, "DD-r²SCAN": 2.48, "HISS": 2.51, "r²SCAN": 2.16}, "longest_move_of_an_atom_Å": {"HSE06": 0.2, "DD-r²SCAN": 0.2, "HISS": 0.21, "r²SCAN": 0.16}, "part_of_each_relaxation_energy_from_ions_beyond_the_cell_eV": 0.24, "states": [{"charge": 2, "net_spin_μB": 5, "structure_in_HSE06": "One Cu lies on a 6-fold site of Ti, with 6 O at 1.94 to 2.01 Å.", "relaxation_is_a_rough_one_from_an_extended_curve_in": "HSE06, DD-r²SCAN and r²SCAN", "relaxation_energy_eV": {"HSE06": 1.04, "DD-r²SCAN": 1.08, "HISS": 1.28, "r²SCAN": 0.66}, "phonon_energy_meV": {"HSE06": 34, "DD-r²SCAN": 35, "HISS": 37, "r²SCAN": 30}, "Huang_Rhys_factor": {"HSE06": 26.0, "DD-r²SCAN": 26.0, "HISS": 30.0, "r²SCAN": 16.0}}, {"charge": 1, "net_spin_μB": 4, "structure_in_HSE06": "One Cu lies on a 6-fold site of Ti, with 6 O at 1.91 to 2.01 Å.", "relaxation_energy_eV": {"HSE06": 1.03, "DD-r²SCAN": 1.08, "HISS": 1.05, "r²SCAN": 0.83}, "phonon_energy_meV": {"HSE06": 36, "DD-r²SCAN": 37, "HISS": 38, "r²SCAN": 36}, "Huang_Rhys_factor": {"HSE06": 24.0, "DD-r²SCAN": 25.0, "HISS": 24.0, "r²SCAN": 19.0}}], "electron_capture": {"reaction": "Cu_Ti(+2) + e⁻ → Cu_Ti(+1)", "centre": "attractive", "energy_released_eV": {"HSE06": 2.97, "DD-r²SCAN": 3.08, "HISS": 3.24, "r²SCAN": 2.46}, "barrier_rests_on_an_extended_curve_in": "HSE06, DD-r²SCAN, HISS and r²SCAN", "Marcus's_barrier_eV": {"HSE06": 0.9, "DD-r²SCAN": 0.93, "HISS": 0.93, "r²SCAN": 0.99}, "emitted_light_eV": {"HSE06": 1.94, "DD-r²SCAN": 2.0, "HISS": 2.19, "r²SCAN": 1.63}, "its_width_at_0_K_eV": {"HSE06": 0.5, "DD-r²SCAN": 0.51, "HISS": 0.49, "r²SCAN": 0.47}, "doubts_on_the_cross_section": "An attractive centre often captures much faster through its hydrogen-like states.", "direct_multiphonon_cross_section_at_300_K_cm²": {"HSE06": "under 1e-24", "DD-r²SCAN": "under 1e-24", "HISS": "under 1e-24", "r²SCAN": 3.3e-23}, "in_HSE06": {"coupling_eV_per_u½Å": 0.0075, "coupling_taken_at": "Cu_Ti(+2)", "Sommerfeld_factor_at_300_K": 5.4}}, "hole_capture": {"reaction": "Cu_Ti(+1) + h⁺ → Cu_Ti(+2)", "centre": "repulsive", "energy_released_eV": {"HSE06": 0.71, "DD-r²SCAN": 0.89, "HISS": 1.22, "r²SCAN": 0.06}, "barrier_rests_on_an_extended_curve_in": "HSE06, DD-r²SCAN and r²SCAN", "barrier_on_the_curves_eV": {"HSE06": 0.03, "DD-r²SCAN": 0.01, "HISS": 0.0}, "Marcus's_barrier_eV": {"HSE06": 0.03, "DD-r²SCAN": 0.01, "HISS": 0.0, "r²SCAN": 0.16}, "absorbed_light_that_frees_the_carrier_eV": {"HSE06": 1.74, "DD-r²SCAN": 1.97, "HISS": 2.27, "r²SCAN": 0.9}, "direct_multiphonon_cross_section_at_300_K_cm²": {"HSE06": 6.7e-16, "DD-r²SCAN": 1.4e-15, "HISS": 1.7e-15, "r²SCAN": 5.9e-18}, "its_range_among_the_hybrids_in_decades": 0.4, "in_HSE06": {"coupling_eV_per_u½Å": 0.027, "coupling_taken_at": "Cu_Ti(+2)", "Sommerfeld_factor_at_300_K": 0.14, "coefficient_at_300_K_cm³_per_s": 6.4e-09, "cross_section_cm²": {"150 K": 4.1e-16, "450 K": 7.9e-16}, "its_activation_energy_near_300_K_eV": 0.01}}, "agreement_between_methods": {"the_level_lies": {"in the gap's lower half": "HSE06, DD-r²SCAN, HISS and r²SCAN"}, "the_lower_barrier_on_the_curves_is": {"the hole's": "HSE06, DD-r²SCAN, HISS and r²SCAN"}, "the_electron's_capture_is": {"inverted": "HSE06, DD-r²SCAN, HISS and r²SCAN"}, "the_hole's_capture_is": {"not inverted": "HSE06, DD-r²SCAN, HISS and r²SCAN"}, "range_of_λ_among_the_hybrids_as_percent_of_its_mean": 12}, "atoms_in_HSE06": {"orbital_that_takes_the_carrier": "By Löwdin's projections at x = 0.5 and one k-point, which can make like atoms differ, it has 70% on O6 (mostly p) and 5% on O9 (mostly p), and 2% on the half of the atoms that is furthest from the defect.", "bonds_and_near_distances_that_change_most_Å_from_+2_to_+1": ["O6–Ti1 2.159 → 1.974", "Ti2–O6 2.087 → 1.902", "Ti1–O11 1.803 → 1.930", "Ti2–O12 1.831 → 1.951", "O12–Ti3 2.021 → 1.955", "Ti4–O14 1.875 → 1.941"], "columns": "atom | place at x = 0, in Å from the defect's middle | move to x = 1, in Å | moments at x = 0 and 1, in μB | Bader charges likewise", "nearest_atoms": ["Cu1 | 0.00 0.00 0.00 | 0.00 -0.01 0.00 | 1.13 1.13 | 1.57 1.58", "O1 | 0.00 1.87 -0.48 | 0.00 -0.02 0.04 | 0.13 0.12 | -1.15 -1.15", "O2 | 0.00 -1.95 -0.25 | 0.00 0.02 0.05 | 0.97 0.96 | -0.69 -0.69", "O3 | 1.93 -0.09 0.42 | 0.01 0.00 0.01 | 0.16 0.14 | -1.14 -1.15", "O4 | -1.93 -0.08 0.41 | 0.00 0.00 0.01 | 0.16 0.14 | -1.14 -1.15", "O5 | 0.00 -0.01 1.98 | 0.00 0.00 0.03 | 0.98 0.95 | -0.67 -0.69", "O6 | 0.00 -0.12 -2.00 | 0.00 0.00 0.04 | 0.96 0.19 | -0.69 -1.14", "Ti1 | -0.01 1.99 -2.42 | 0.00 -0.19 0.03 | 0.00 0.00 | 2.43 2.46", "Ti2 | 0.00 -2.13 -2.56 | 0.00 0.19 0.05 | 0.00 0.01 | 2.41 2.43", "O7 | 1.86 1.76 -2.82 | 0.02 0.04 -0.02 | 0.03 0.00 | -1.22 -1.22", "O8 | -1.87 1.76 -2.82 | -0.01 0.04 -0.02 | 0.03 0.00 | -1.22 -1.22", "O9 | -1.87 -1.90 -2.81 | -0.03 -0.08 -0.03 | 0.05 0.00 | -1.22 -1.23", "O10 | 1.87 -1.90 -2.82 | 0.03 -0.08 -0.03 | 0.05 0.00 | -1.22 -1.23", "Ti3 | 0.01 -4.03 0.05 | 0.00 0.03 -0.04 | 0.01 0.01 | 2.43 2.43", "O11 | 0.00 3.76 -2.03 | 0.00 -0.06 0.02 | 0.01 0.01 | -1.20 -1.22", "O12 | 0.00 -3.86 -1.96 | 0.00 0.06 0.03 | 0.01 0.01 | -1.22 -1.23", "O13 | 0.00 -2.07 -4.41 | 0.00 0.12 0.03 | 0.00 0.00 | -1.20 -1.20", "Ti4 | -0.01 5.68 -2.44 | 0.01 -0.09 0.01 | 0.00 0.00 | 2.46 2.46", "O14 | -0.02 7.51 -2.01 | 0.00 -0.02 0.00 | 0.00 0.00 | -1.22 -1.22"]}, "curves_in_HSE06": {"columns": "x | Q in u½Å | the cell's energy in eV above its own minimum, of Cu_Ti(+2) | of Cu_Ti(+1). Brackets mark a point that the curve leaves out, as one charge's electrons are changing their state there or before it, and a dash one that wasn't obtained.", "points": ["-1.65 | -4.10 | 2.619 | –", "-1.23 | -3.06 | 1.413 | –", "0.00 | 0.00 | 0.000 | 0.790", "0.25 | 0.62 | 0.054 | 0.465", "0.50 | 1.24 | 0.211 | 0.218", "0.75 | 1.86 | 0.458 | 0.057", "1.00 | 2.48 | (0.746) | 0.000", "1.40 | 3.46 | (0.970) | 0.167", "1.74 | 4.31 | – | 0.630", "2.07 | 5.13 | – | 1.430", "2.39 | 5.94 | – | 2.633"]}, "host_crystal": {"primitive_cell_Å": ["-3.7775 0.0000 0.0000", "0.0000 -3.7775 0.0000", "1.8888 1.8888 4.7904"], "supercell_matrix": [[2, -1, 2], [1, -2, -2], [4, 1, 1]], "nearest_image_Å": 12.8, "means_over_directions_in_r²SCAN": {"optical_permittivity": 6.02, "static_permittivity": 47.8, "mean_longitudinal_optical_phonon_meV": 100}, "masses_of_one_band_and_valley_in_HSE06": {"electron": {"density_of_states": 0.86, "harmonic_mean": 0.61}, "hole": {"density_of_states": 1.5, "harmonic_mean": 1.4}}}, "notes_on_the_results": {"notes_with_values_in_HSE06_unless_they_name_another_method": ["The search for starts, in HSE06 or r²SCAN, met a state well under its own lowest Cu_Ti(+2), at this charge or another, in which the host had rearranged further or another defect had formed. That state wasn't taken as a start.", "The search for starts, in HSE06 or r²SCAN, met a state well under its own lowest Cu_Ti(+1), at this charge or another, in which the host had rearranged further or another defect had formed. That state wasn't taken as a start.", "At the other charge's structure Cu_Ti(+1) has a lower electronic state than the one whose values are given: by 0.05 eV in HISS (net spin 4 μB).", "In HISS a second electron changes its orbital between the two states, so a real capture probably passes through an excited state.", "With no defect, this host traps two holes in HSE06 as an O–O bond, and this level is little deeper than that, if at all. "]}, "run_times": ["HSE06 relaxation and search for lower electronic states in our DFT code, 3 runs (162 atoms): 41 to 56 s each on one H100.", "HSE06 in our DFT code: both charges' relaxations, the points of both curves, and the searches for lower electronic states (162 atoms): 338 s on one H100.", "HSE06 relaxation of the perfect supercell, and band edges in the primitive cell, in our DFT code (162 atoms): 15 s on one H100.", "HSE06 electron–phonon couplings with the band edges in our DFT code (162 atoms): 222 s on one H100.", "DD-r²SCAN in our DFT code: both charges' relaxations, the points of both curves, and the searches for lower electronic states (162 atoms): 362 s on one H100.", "DD-r²SCAN relaxation of the perfect supercell, and band edges in the primitive cell, in our DFT code (162 atoms): 18 s on one H100.", "HISS in our DFT code: both charges' relaxations, the points of both curves, and the searches for lower electronic states (162 atoms): 478 s on one H100.", "HISS relaxation of the perfect supercell, and band edges in the primitive cell, in our DFT code (162 atoms): 43 s on one H100.", "r²SCAN in our DFT code: both charges' relaxations, the points of both curves, and the searches for lower electronic states (162 atoms): 1,531 s on 32 vCPUs (AMD EPYC 9755).", "r²SCAN relaxation of the perfect supercell, and band edges in the primitive cell, in our DFT code (162 atoms): 27 s on 32 vCPUs (AMD EPYC 9755)."]}